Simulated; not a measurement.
{"formula": "Na2S2", "space_group": "P6_3/mmc", "property": "band gap under pressure", "method": {"name": "r²SCAN, from cells of slightly less and more volume with the shape and atoms relaxed, at 0 K", "program": "dft", "known_error": "In our tests of r²SCAN on nine mostly stiff crystals without moments, the gap's dE/d ln V was on average 1.0 eV from the measured one and its dE/dP 7 meV per GPa, though a soft crystal's error per GPa can be many times that."}, "notes": ["The remaining notes are on the crystal's structure and ground state.", "The gap in r²SCAN is typically 20 to 30% too narrow, by our tests."], "caution": "Some of these results are doubtful; see the notes after them.", "values": {"gap_slope_with_pressure_meV_per_GPa": 25.3, "gap_slope_with_log_volume_eV": -0.71, "least_direct_gap_slope_with_log_volume_eV": -0.71, "hydrostatic_bulk_modulus_GPa": 27.8}, "structure": {"cell": {"a": 4.457, "c": 10.214}, "sites": [["Na", "2a", 0, 0, 0], ["Na", "2c", "1/3", "2/3", 0.25], ["S", "4f", "1/3", "2/3", 0.6443]], "relaxed_in": "r²SCAN", "starting_structure": "a calculated one from the Materials Project"}, "ground_state": {"method": "r²SCAN", "program": "dft", "energy_above_hull_meV_per_atom": 0, "band_gap_eV": 1.6, "magnetic_order": "none"}, "notes_on_the_results": {"notes": ["With 2% less and more volume (steps of 0.02 in ln V), and the shape and atoms relaxed, the pressure changes by +0.58 and −0.53 GPa, which is a bulk modulus of 27.8 GPa. Each 1% of volume changes a by 0.29% and c by 0.42%.", "The r²SCAN gap changes by +13 meV when squeezed and by −15 meV when stretched, so dE/d ln V is −0.71 eV and dE/dP is 25.3 meV per GPa.", "The gap stays direct, so the least direct gap has nearly the same slope.", "A slope of under 1 eV in the volume is within the method's error, so even its sign is unsure."]}, "run_times": {"this_property": ["r²SCAN relaxation in a fixed cell, 5 runs (8 atoms, 324 k-points): from 8 s (1 step) to 16 s (3 steps) on 4 vCPUs (AMD EPYC), summing to 61 s.", "r²SCAN single point with band energies, 3 runs (8 atoms, 75 k-points, bands at 40 k-points): 7 s each on 4 vCPUs (AMD EPYC), summing to 21 s.", "Together these used 5.5 vCPU-minutes."]}}